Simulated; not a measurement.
{"formula": "PdAu14As", "space_group": "Amm2", "property": "Mössbauer parameters", "of": {"nucleus": "197Au"}, "method": {"name": "r²SCAN", "program": "dft", "known_error": "Those of linear gold(I) were 11 to 38% too small, and those of square-planar gold(III) up to 1.9 mm/s off, most of all where the measured one is near zero."}, "notes": ["Spin–orbit coupling is left out, which can move the gradients at and beside Au. In our tests it moved some heavy elements' by next to nothing, and Bi's in Bi₂Se₃ by over half.", "Where the asymmetry is near 1, the signs and Vzz's axis say little."], "caution": "Some of these results are doubtful; see the notes after them.", "values": {"sites": {"Au1": {"isomer_shift_mm_per_s": null, "quadrupole_splitting_mm_per_s": 0.11}, "Au2": {"isomer_shift_mm_per_s": null, "quadrupole_splitting_mm_per_s": 0.21}, "Au3": {"isomer_shift_mm_per_s": null, "quadrupole_splitting_mm_per_s": -0.05}, "Au4": {"isomer_shift_mm_per_s": null, "quadrupole_splitting_mm_per_s": 0.5, "Vzz_1e21_V_per_m2": 4.59, "asymmetry": 0.46, "Vzz_axis": "along its bonds to As and Au"}, "Au5": {"isomer_shift_mm_per_s": null, "quadrupole_splitting_mm_per_s": 0.95, "Vzz_1e21_V_per_m2": 7.97, "asymmetry": 0.91, "Vzz_axis": "towards a neighbouring As"}, "Au6": {"isomer_shift_mm_per_s": null, "quadrupole_splitting_mm_per_s": 0.11}, "Au7": {"isomer_shift_mm_per_s": null, "quadrupole_splitting_mm_per_s": 0.49, "Vzz_1e21_V_per_m2": 4.3, "asymmetry": 0.72, "Vzz_axis": "along its bonds to As and Au"}}}, "structure": {"cell": {"a": 9.607, "b": 5.719, "c": 10.162}, "sites": [["Pd", "2a", 0, 0, 0], ["Au", "2b", 0.5, 0, 0.1686], ["Au", "2b", 0.5, 0, 0.6698], ["Au", "4c", 0.2453, 0, 0.8358], ["Au", "4c", 0.2505, 0, 0.3346], ["Au", "4d", 0, 0.248, 0.2503], ["Au", "4e", 0.5, 0.2498, 0.919], ["Au", "8f", 0.2482, 0.249, 0.0845], ["As", "2a", 0, 0, 0.5024]], "relaxed_in": "r²SCAN", "starting_structure": "a calculated one from the Alexandria database"}, "ground_state": {"method": "r²SCAN", "program": "dft", "energy_above_hull_meV_per_atom": 74, "magnetic_order": "none"}, "notes_on_the_results": {"notes": ["The parameters are for atoms at rest. Velocities are for the γ ray of 77.3 keV. The splitting has the sign of eQVzz, for the ground level's tabulated quadrupole moment Q of +547 mb (Stone, IAEA, INDC(NDS)-0833, 2021). A site's number counts its element's sites in the structure's order.", "At Au1 the isomer shift comes out as −0.74 mm/s.", "At Au1, a coarser mesh of k-points changes the quadrupole splitting by 0.05 mm/s.", "So its gradient, in 10²¹ V/m², isn't given as a value: Vzz = +0.93 along a and η = 0.80.", "At Au2 the isomer shift comes out as −0.90 mm/s.", "At Au2, a coarser mesh of k-points changes the quadrupole splitting by 0.06 mm/s.", "So its gradient, in 10²¹ V/m², isn't given as a value: Vzz = +1.86 along a and η = 0.62.", "At Au3 the isomer shift comes out as −0.75 mm/s.", "At Au3, a coarser mesh of k-points changes the quadrupole splitting by 0.02 mm/s.", "So its gradient, in 10²¹ V/m², isn't given as a value: Vzz = −0.49 at 89° to its shortest bond (to Au) and η = 0.36.", "At Au4 the isomer shift comes out as −0.81 mm/s.", "At Au4, a coarser mesh of k-points changes the quadrupole splitting by 0.03 mm/s.", "At Au5 the isomer shift comes out as −0.48 mm/s.", "At Au6 the isomer shift comes out as −0.87 mm/s.", "At Au6, a coarser mesh of k-points changes the quadrupole splitting by 0.06 mm/s.", "So its gradient, in 10²¹ V/m², isn't given as a value: Vzz = +0.97 along a and η = 0.83.", "At Au7 the isomer shift comes out as −0.69 mm/s.", "At Au7, a coarser mesh of k-points changes the quadrupole splitting by 0.03 mm/s.", "By Löwdin's projections in the DFT code, Au4's d orbitals hold 9.76 electrons, and dxy + dx²−y² − (dxz + dyz)/2 − dz² is +0.01, with z along the axis of Vzz; Au5's d orbitals hold 9.75 electrons, and dxy + dx²−y² − (dxz + dyz)/2 − dz² is +0.03, with z along the axis of Vzz; Au7's d orbitals hold 9.76 electrons, and dxy + dx²−y² − (dxz + dyz)/2 − dz² is +0.02, with z along the axis of Vzz. These counts move charge from anions to cations, so they compare only between sites with like neighbours, and to about 0.03 electron. A positive imbalance makes Vzz more positive, but uneven p orbitals, which aren't counted, often outweigh it.", "The isomer shift is against a source in Pt, from the density at the nucleus by a straight line that is fitted to the measured shifts of 12 sites. It misses those by nearly a fifth of their range, so the shift isn't given as a value."]}, "run_times": {"this_property": ["r²SCAN single point with electric field gradients (16 atoms, 847 k-points): 63 s on 16 vCPUs (Intel Xeon).", "r²SCAN single point with electric field gradients on a coarser k-mesh as a check (16 atoms, 375 k-points): 3.2 min on 4 vCPUs (Intel Xeon).", "r²SCAN single point (16 atoms, 768 k-points): 2.0 min on 16 vCPUs (Intel Xeon).", "Together these used 62 vCPU-minutes."]}}